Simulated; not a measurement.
{"formula": "LiAc4CuO8", "space_group": "Cmmm", "property": "spin–orbit splittings at the band edges", "method": {"name": "r²SCAN with spin–orbit coupling", "program": "dft", "known_error": "In our tests on 11 semiconductors with no atom heavier than tellurium, r²SCAN's split-off energies were typically 5% under the measured ones (in Carrier and Wei, arXiv:cond-mat/0403409), while its gaps are usually too narrow, and its spin splittings have had only one test against measurement (Sakano et al., arXiv:1205.3005)."}, "notes": ["The bands, and so the gap, were made self-consistent with spin–orbit coupling, with no atom moved.", "The crystal has an inversion, which with time reversal keeps every level twofold, so no band's spins are split.", "Coordinates of k are in the reciprocal axes of the conventional cell.", "The remaining notes are on the crystal's structure and ground state.", "In our tests on oxides and fluorides of Cu or Ag that is beyond divalent, the gap in r²SCAN was typically 45 to 65% narrower than HSE06's, which may itself be too wide."], "values": {"r²SCAN_gap_without_the_coupling_eV": 0.53, "r²SCAN_gap_with_the_coupling_eV": 0.51, "valence_top_at": "near k = (0, 0, 0.45)", "conduction_bottom_at": "near k = (0.51, 0, 0.5)", "valence_spin_splitting_meV": 0, "valence_spin_splitting_coefficient_α_eV_Å": 0, "conduction_spin_splitting_meV": 0, "conduction_spin_splitting_coefficient_α_eV_Å": 0}, "structure": {"cell": {"a": 5.838, "b": 13.05, "c": 5.84}, "sites": [["Li", "2a", 0, 0, 0], ["Cu", "2c", 0.5, 0, 0.5], ["Ac", "4i", 0, 0.3536, 0], ["Ac", "4j", 0, 0.1473, 0.5], ["O", "8m", 0.25, 0.25, 0.2485], ["O", "8o", 0.2707, 0, 0.2711]], "relaxed_in": "r²SCAN", "starting_structure": "a guess, made by putting other elements into another crystal's structure, and relaxing or resizing it with learned potentials"}, "ground_state": {"method": "r²SCAN", "program": "dft", "energy_above_hull_meV_per_atom": 14, "magnetic_order": "none"}, "notes_on_the_results": {"notes": ["Without the coupling, neither edge is a threefold level that lies clear of the other bands, so no split-off energy is given."]}, "run_times": {"this_property": ["r²SCAN+SOC single point with band energies (14 atoms, 72 k-points, with a search for the band edges over many further k-points): 3.0 min on 16 vCPUs (AMD EPYC)."]}}